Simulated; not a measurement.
{"formula": "BaVAs2O8", "space_group": "P2_1/c", "property": "band gap", "method": {"name": "HSE06, without phonons or spin–orbit coupling", "program": "dft", "known_error": "In our tests on seven magnetic oxides of Ti or V, HSE06's gap was 0.9 to 2.2 eV wider than the measured one."}, "notes": ["HSE06's band edges were sought on its k-mesh, at points where the ground state's bands lie at or near their edges, and where its own levels pointed to a narrower gap. So a place that symmetry doesn't fix is usually taken from those bands, and is only rough.", "Excitations within a partly filled d shell can absorb light far below this gap.", "Coordinates of k are in the reciprocal axes of the conventional cell.", "The remaining notes are on the crystal's structure and ground state.", "A real form can lie above another if it is made at high pressure or temperature. DFT can also misrank two forms, as r²SCAN puts rutile above anatase, and hcp Co above bcc.", "r²SCAN+U can choose the wrong magnetic order, or give one to a crystal that really has none.", "A U can give moments to a compound with one d electron that really has none, as it does the metal SrVO₃, and VO₂, whose ions really pair."], "caution": "The crystal's structure or ground state is in some doubt; see the notes after the results.", "structure": {"cell": {"a": 7.58, "b": 14.676, "c": 6.781, "beta": 115.24}, "sites": [["Ba", "4e", 0.1794, 0.1222, 0.2132], ["V", "4e", 0.4807, 0.6498, 0.7006], ["As", "4e", 0.1678, 0.6814, 0.8984], ["As", "4e", 0.279, 0.5368, 0.2777], ["O", "4e", 0.0436, 0.1962, 0.8105], ["O", "4e", 0.1138, 0.6093, 0.076], ["O", "4e", 0.1511, 0.5124, 0.4169], ["O", "4e", 0.242, 0.7176, 0.5232], ["O", "4e", 0.3562, 0.6213, 0.8892], ["O", "4e", 0.3445, 0.0442, 0.6467], ["O", "4e", 0.3666, 0.2295, 0.6816], ["O", "4e", 0.4808, 0.5987, 0.43]], "relaxed_in": "r²SCAN+U (U = 1 eV on V)", "starting_structure": "a measured one from the Crystallography Open Database"}, "values": {"band_gap_eV": 4.16, "gap_type": "indirect, but nearly direct", "valence_top_at": "zone-boundary point k = (0, 0, 0.5)", "conduction_bottom_at": "near k = (0.2, 0, 0.2)", "least_direct_gap_eV": 4.17, "least_direct_gap_at": "near k = (0.2, 0, 0.2)", "sizes_of_the_largest_moments_within_atomic_spheres_μB": {"V": 0.7}}, "ground_state": {"method": "r²SCAN+U", "program": "dft", "energy_above_hull_meV_per_atom": 9, "band_gap_eV": 2.51, "magnetic_order": "antiferromagnetic", "kind_of_order_is_decided_in_this_method": false}, "notes_on_the_results": {"notes": ["At their nearest, the two edges' k-points lie 0.28 Å⁻¹ apart.", "The remaining notes are on the crystal's structure and ground state.", "The crystal lies 9 meV per atom above another structure of this formula, one from Alexandria in space group C2/m.", "The magnetic order is undecided, since the lowest states are too close to rank with confidence.", "The gap depends on the order: in r²SCAN+U and on the same k-points, another state, with a net moment of 0.5 μB per formula unit, has a gap that is 0.13 eV narrower."]}, "run_times": {"this_property": ["HSE06 single point with band energies (48 atoms, 12 k-points, bands at 7 k-points, spin-polarised): 2.8 min on 32 vCPUs (AMD EPYC)."]}}